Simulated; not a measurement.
{"formula": "RbTcBr5", "space_group": "C2/c", "property": "refractive index and optical absorption", "method": {"name": "r²SCAN+rVV10 by independent particles, moved to HSE06's gap, without excitons, local fields, phonons or spin–orbit coupling", "program": "dft", "known_error": "We have no test on magnets, and in our tests on 54 other crystals with direct gaps over 1.2 eV, it missed the refractive index measured below the gap by 3% on average."}, "notes": ["In a magnet one shift for all transitions is crude, and those within an ion's own shell, which colour many such crystals, are missing. Local fields would lower the index and the absorption most for light polarised perpendicular to its layers. In our tests on four layered semiconductors, that index less the one within the layers was 0.2 to 0.6 too high, so a large birefringence may be half the real one, and a small one many times too small or of the wrong sign.", "The onsets share the error of HSE06's gap. In our one test on a magnet of a 4d or 5d metal HSE06's gap was about 2 eV wider than the measured one, and in 44 magnetic insulators of 3d metals it missed by 0.7 eV on average.", "The remaining notes are on the crystal's structure and ground state.", "Without a U, the gap in r²SCAN+rVV10 of a compound with moments on an open d shell can be several times too narrow.", "r²SCAN+rVV10 can choose the wrong magnetic order, or give one to a crystal that really has none."], "structure": {"cell": {"a": 13.506, "b": 7.768, "c": 9.916, "beta": 111.72}, "sites": [["Rb", "4e", 0, 0.4857, 0.25], ["Tc", "4a", 0, 0, 0], ["Br", "4e", 0, 0.9113, 0.25], ["Br", "8f", 0.1338, 0.2325, 0.536], ["Br", "8f", 0.1463, 0.2138, 0.1073]], "relaxed_in": "r²SCAN+rVV10", "starting_structure": "a calculated one from the Alexandria database"}, "values": {"refractive_index_at_long_wavelengths": 2.23, "electronic_permittivity": 4.99, "refractive_index_at_589_nm": 2.73, "refractive_index_at_589_nm_by_polarisation": {"along b": 2.53, "perpendicular to the bc plane": 2.74, "along c": 2.94}, "birefringence_at_long_wavelengths": 0.162, "birefringence_at_589_nm": 0.415, "abbe_number": null, "onset_of_direct_absorption_at_1_per_μm_eV": 1.77, "onset_above_band_gap_eV": 0.38, "onset_of_direct_absorption_at_10_per_μm_eV": 2.22, "direct_absorption_at_589_nm_per_μm": 5.6, "efficiency_of_an_ideal_solar_cell_0.5_μm_thick_by_direct_absorption_percent": 24.2}, "ground_state": {"method": "r²SCAN+rVV10", "program": "dft", "energy_above_hull_meV_per_atom": 123, "magnetic_order": "antiferromagnetic"}, "notes_on_the_results": {"notes": ["Every transition is moved up by 0.54 eV, which makes the least direct gap 1.40 eV, as in HSE06. That is also its band gap.", "The transition across r²SCAN+rVV10's least direct gap is forbidden or nearly so: its Kane energy 2|p|²/m is under 0.01 eV. The first transition at that point whose mean Kane energy is 1 eV or more lies 1.81 eV higher.", "Direct absorption that is under 1 per μm, but can still matter in a thick piece, begins at the least direct gap of 1.40 eV.", "Some polarisation reaches 1 per μm at 1.57 eV, and at 2.15 eV all of them do, a spread of 0.58 eV. The first polarisation lies at 49° from a and the last along b, 90° apart. In between, the strongest absorption falls back to 1.6 per μm, at 1.74 eV.", "Up to 8 eV, the mean ε₂, smoothed by 0.1 eV, has peaks of 4.8 at 2.8 eV, 2.9 at 4.5 eV, 2.5 at 5.1 eV and 2.7 at 5.7 eV.", "Light of 589 nm lies above the direct gap, so the index there is the real part of a complex one, which we haven't tested and which can change fast with the wavelength. The mean index doesn't rise from 656 nm to 486, where it is 2.72 and 2.60, so it has no Abbe number.", "Sunlight (AM1.5G) offers 33.0 mA/cm² above the band gap of 1.40 eV, of which a film 500 nm thick on a mirror, with no reflection at its front, absorbs 24.1. With only the radiative loss of a perfect absorber with that gap, a film's efficiency would be 24.2%."]}, "run_times": {"this_property": ["HSE06 single point with band energies (28 atoms, 9 k-points, bands at 9 k-points, spin-polarised): 46 s on 32 vCPUs (AMD EPYC).", "r²SCAN+rVV10 single point with independent-particle optics (28 atoms, 50 k-points, 302 bands, k·p interpolation between the k-points, spin-polarised): 99 s on 16 vCPUs (AMD EPYC).", "r²SCAN+rVV10 single point with independent-particle optics (28 atoms, 50 k-points, 1 k-point for the optics, 67 empty bands, spin-polarised): 78 s on 16 vCPUs (AMD EPYC).", "Together these used 72 vCPU-minutes."]}}